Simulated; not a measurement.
{"material": "amorphous Ti₃₃Bi₃₁Ta₂₄La₁₂ oxide", "nominal_atomic_percent": {"Bi": 10.67, "La": 4.13, "O": 65.58, "Ta": 8.26, "Ti": 11.36}, "how_its_cells_were_made": "The learned potential PET-MAD-S 1.6 cooled 6 melts of about 98 atoms (starting temperature 4100 to 4400 K) at 89 to 98 K/ps, with its pressure corrected to DFT's, to 45% of their starting temperature, and then to 300 K in a few ps. VASP, in r²SCAN+rVV10 without spin, then relaxed each glass's atoms and volume at 0 K. Springs kept the hot anions from pairing. So fast a quench leaves more disorder than a real glass has, and the composition may really crystallise or unmix.", "cell": "Number 3 of 6. One cell's values scatter about the glass's.", "atoms_in_the_cell": {"Bi": 11, "La": 4, "O": 67, "Ta": 9, "Ti": 11}, "structure": {"method": "A learned potential's quench, last relaxed in r²SCAN+rVV10 by our DFT code.", "cubic_cell_side_angstrom": 11.162, "positions_angstrom": {"Bi": [[9.37, 1.95, 8.51], [0.72, 4.74, 10.7], [0.57, 8.44, 1.05], [6.58, 4.46, 2.55], [5.01, 6.29, 5.99], [1.58, 1.21, 2.59], [9.98, 4.97, 6.78], [1.25, 7.55, 4.63], [3.58, 10.6, 10.95], [2.2, 1.9, 8.28], [1.8, 3.75, 5.2]], "La": [[9.85, 5.75, 2.61], [3.62, 9.55, 7.41], [5.61, 0.85, 2.44], [9.34, 10.27, 3.15]], "O": [[8.8, 6.12, 4.73], [6.52, 7.96, 6.21], [2.45, 3.31, 3.15], [10.97, 4.04, 4.44], [9.13, 11.07, 7.83], [0.96, 5.76, 1.74], [7.98, 0.94, 1.51], [2.59, 4.1, 0.57], [8.68, 8.19, 7.85], [6.14, 6.02, 7.81], [5.93, 0.02, 0.23], [5.22, 8.2, 9.16], [0.11, 1.89, 0.72], [9.37, 0.8, 10.63], [6.14, 2.66, 3.83], [10.14, 1.62, 3.05], [6.29, 4.74, 5.34], [10.7, 2.92, 6.82], [7.62, 6.76, 9.85], [6.25, 10.17, 7.55], [5.84, 7.22, 3.73], [9.87, 7.44, 0.44], [4.37, 2.9, 9.62], [6.09, 7.53, 0.97], [0.98, 1.64, 4.9], [0.12, 1.49, 9.12], [2.88, 8.1, 3.26], [5.89, 2.83, 7.35], [0.75, 10.45, 3.71], [4.39, 5.57, 9.83], [1.86, 0.13, 7.02], [3.4, 0.42, 3.64], [3.61, 1.48, 1.01], [8.25, 7.57, 2.66], [2.28, 5.65, 4.18], [7.03, 10.82, 3.9], [7.96, 9.57, 1.25], [10.98, 9.88, 9.56], [1.62, 4.01, 8.95], [2.72, 9.09, 9.51], [11.0, 7.98, 3.05], [8.62, 3.58, 2.39], [4.9, 9.78, 5.21], [3.18, 7.17, 7.76], [2.3, 9.41, 5.41], [1.71, 10.57, 0.85], [4.19, 5.71, 2.21], [9.21, 3.47, 11.02], [10.02, 0.45, 5.39], [1.79, 6.42, 9.78], [7.14, 0.96, 9.38], [10.52, 10.27, 1.04], [5.66, 3.23, 1.13], [4.71, 9.58, 2.46], [7.7, 9.18, 10.06], [11.01, 9.4, 6.53], [3.76, 4.62, 7.32], [0.93, 5.61, 6.76], [6.9, 4.09, 9.52], [8.39, 9.07, 5.06], [8.51, 2.97, 5.46], [4.24, 0.5, 8.41], [2.11, 0.72, 10.03], [9.71, 5.01, 8.97], [8.04, 5.68, 0.84], [6.67, 0.89, 6.08], [3.52, 7.8, 0.55]], "Ta": [[7.97, 7.75, 0.45], [7.68, 10.87, 10.98], [9.38, 2.19, 1.27], [5.98, 0.95, 7.96], [4.7, 7.62, 2.2], [0.25, 0.19, 10.71], [6.77, 10.06, 5.61], [3.61, 7.38, 9.88], [0.69, 10.88, 5.57]], "Ti": [[5.26, 4.41, 8.7], [9.93, 9.52, 8.02], [8.3, 4.95, 10.2], [7.69, 7.44, 4.39], [6.7, 2.96, 5.54], [4.08, 3.04, 0.23], [10.17, 2.26, 4.87], [2.5, 5.0, 2.38], [2.27, 5.53, 8.02], [6.94, 7.76, 8.38], [3.53, 9.83, 3.95]]}}, "density": {"method": "The volume that VASP's r²SCAN+rVV10 gave after the learned potential's quench.", "known_error": "It was 4% from the measured density (root mean square) in 45 oxide glasses and dense films.", "g_per_cm3": 7.26}, "thermal_conductivity": {"method": "Calculated by the harmonic theory of Allen and Feldman, in r²SCAN+rVV10 without spin, by our plane-wave PAW DFT code. That relaxed the cell's atoms again at its volume, to 0.003 eV/Å, and found its force constants by perturbation theory, at 500 eV and Γ. They were interpolated to 4×4×4 wavevectors, with the long-ranged forces of the Born charges. A mode's diffusivity sums its couplings to the others by the heat flux, and we gave that sum's delta function a Gaussian's standard deviation of 1 meV, which is four spacings of the lower half of the modes. The modes have Bose–Einstein statistics, and the structure is frozen at every temperature. Anharmonicity, the long free paths of sound waves, any electrons' heat and a film's interfaces are left out.", "known_error": "It usually reads low, and it failed its check on films. For about 55 bulk oxide glasses at room temperature, it gave a median 0.8 of the measured value, and 0.65 to 1.1 for eight in ten. About a quarter of those were measured as diffusivities, which we multiplied by our own heat capacities. For 19 oxide and nitride films the median was 0.8 too, but that range was 0.5 to 1.6, and it predicted the changes between one laboratory's films no better than assuming none. In–Zn and In–Ga–Zn oxides read 0.45 to 0.75, and no oxide of Hf or Zr could be checked. Other temperatures are nearly unchecked, and the cold values can be much lower still, as Si₃N₄'s was at 100 K.", "at_300_k_w_per_m_k": 0.701, "along_x_y_and_z_at_300_k_w_per_m_k": [0.651, 0.728, 0.724], "by_temperature_w_per_m_k": {"100 K": 0.343, "150 K": 0.477, "200 K": 0.577, "250 K": 0.649, "300 K": 0.701, "400 K": 0.765, "500 K": 0.801, "600 K": 0.823}}, "dielectric_response": {"method": "Perturbation theory in r²SCAN+rVV10 by our DFT code, on a shifted 2×2×2 mesh, with the ions' part from the harmonic modes at Γ. One soft mode can dominate that part in a cell.", "known_error": "These weren't themselves checked against measurements. In 356 oxide cells both constants were a median 2% above those of a method in VASP, whose static constant erred by about 25% against measured oxides. That one was 1.6 to 1.8 times too high for five of nine films with much La or Zr, and only 0.4 to 0.6 of the four highest measured constants, those of Nb₂O₅, SrTa₂O₆, LaLuO₃ and a bismuth borate.", "electronic_dielectric_constant": 5.16, "static_dielectric_constant": 29.9, "mean_born_charges_e": {"Bi": 4.43, "La": 4.42, "O": -2.65, "Ta": 6.18, "Ti": 5.03}}, "run_times": ["r²SCAN+rVV10 relaxation, perturbation theory with a field and Allen–Feldman sums in our DFT code (102 atoms): 669 s on 16 vCPUs (AMD EPYC)."]}